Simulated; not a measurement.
{"formula": "K2RuBr6", "space_group": "C2/m", "property": "a calculation that gave no result", "of": {"calculation": "the dielectric response"}, "method": {"name": "the dielectric response, for the crystal as relaxed in r²SCAN+rVV10", "program": "dft"}, "notes": ["Perturbation theory here doesn't take r²SCAN+rVV10 with spin. So this calculation moves atoms for the vibrations and the Born charges, and takes the electronic permittivity from HSE06, or failing that from PBEsol. It also repeats the whole in PBEsol, for comparison.", "The remaining notes are on the crystal's structure and ground state.", "Without a U, the gap in r²SCAN+rVV10 of a compound with moments on an open d shell can be several times too narrow.", "r²SCAN+rVV10 can choose the wrong magnetic order, or give one to a crystal that really has none."], "caution": "The crystal's structure or ground state is in some doubt; see the notes after the results.", "structure": {"cell": {"a": 12.244, "b": 7.354, "c": 12.055, "beta": 102.76}, "sites": [["K", "4i", 0.1166, 0, 0.3687], ["K", "4i", 0.3812, 0, 0.1291], ["Ru", "4i", 0.2511, 0, 0.7488], ["Br", "4i", 0.0997, 0, 0.8539], ["Br", "4i", 0.4031, 0, 0.6455], ["Br", "8j", 0.1479, 0.2605, 0.1195], ["Br", "8j", 0.1495, 0.2393, 0.6181]], "relaxed_in": "r²SCAN+rVV10", "starting_structure": "a calculated one from the Materials Cloud three-dimensional crystals database, as copied in the data set Massive Atomic Diversity"}, "ground_state": {"method": "r²SCAN+rVV10", "program": "dft", "energy_above_hull_meV_per_atom": 0, "magnetic_order": "antiferromagnetic"}, "notes_on_the_results": {"notes": ["The electrons, or their response, did not reach self-consistency.", "The remaining notes are on the crystal's structure and ground state.", "The crystal's relaxation began in space group Fm-3m with 9 atoms in the primitive cell, and didn't keep that symmetry.", "The ground state leaves out spin–orbit coupling, which is strong on Ru, and can change or remove the moments, and with them the order and any gap."]}, "run_times": {"this_calculation": ["r²SCAN+rVV10 finite-difference Γ-point phonons with their ground state, with its SCF unconverged, 2 runs (36 atoms, 36 k-points, spin-polarised): 1.9 to 5.4 h each on 16 vCPUs (Intel Xeon)."]}}